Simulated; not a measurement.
{"formula": "TiCl3", "space_group": "C2/c", "property": "relaxed structure and formation energy", "method": {"name": "r²SCAN+U+rVV10 (U = 1.4 eV on Ti)", "program": "dft", "known_error": "On oxides and halides with a U in our tests, it missed measured formation enthalpies by 0.03 eV per atom and volumes by 2% on average. Its competing phases and elements may have used any of our builds. Put on one zero, their energies agreed within 0.13 meV per atom in nine of ten, but about one magnetic run in fifty ended in another state."}, "notes": ["The hull is built from a list of measured and predicted phases of these elements, in the same method. Most of those were relaxed by a learned potential and then loosely by DFT, which in a few left the potential's cell as it was.", "The energies of the metals with a U, and of O₂, F₂ and Cl₂, each have a shift that is fitted to measured formation enthalpies.", "A label such as Ti1 counts that element's sites, in the structure's order.", "The formation energy is relative to Ti's fitted energy and Cl₂'s fitted energy.", "Its gap is called direct or indirect in the zone of the magnetic cell, which is 4 times as large as the crystal's primitive cell and folds its bands.", "In our tests on five chlorides and bromides, the gap in r²SCAN with a U was up to 1.5 eV too narrow.", "r²SCAN+U+rVV10 can choose the wrong magnetic order, or give one to a crystal that really has none.", "A U can give moments to a compound with one d electron that really has none, as it does the metal SrVO₃, and VO₂, whose ions really pair."], "caution": "Some of these results are doubtful; see the notes after them.", "values": {"formation_energy_eV_per_atom": -1.898, "energy_above_hull_meV_per_atom": 0, "band_gap_eV": 1.65, "gap_is_direct": true, "least_direct_gap_eV": 1.65, "density_g_per_cm3": 2.65, "volume_Å3_per_atom": 24.18, "magnetic_order": "antiferromagnetic", "kind_of_order_is_decided_in_this_method": true, "net_moment_μB_per_formula_unit": 0.0, "dimensions_of_bonding": 2, "is_polar": false, "nearest_neighbours_Å": {"Ti–Cl": 2.38}, "neighbours": {"Ti1": "6 Cl (2 at 2.38, 2 at 2.43 and 2 at 2.50 Å) [TiCl₆ octahedron, angles 85 to 94°]", "Ti2": "6 Cl (2 at 2.38, 2 at 2.43 and 2 at 2.50 Å) [TiCl₆ octahedron, angles 85 to 94°]", "Cl1": "2 Ti at 2.43 Å (93° apart)", "Cl2": "2 Ti at 2.38 and 2.50 Å (95° apart)", "Cl3": "2 Ti at 2.38 and 2.50 Å (95° apart)"}, "shortest_distances_of_other_pairs_Å": {"Ti–Ti": 3.52}, "lowest_mixture_of_other_formulas": [{"formula": "TiCl4", "space_group": "P2/c", "share_of_atoms": 0.521, "formation_energy_eV_per_atom": -1.724, "structure_is_by_analogy": true}, {"formula": "Ti7Cl16", "space_group": "Pnnm", "share_of_atoms": 0.479, "formation_energy_eV_per_atom": -1.862, "structure_is_from": "the Materials Project"}], "energy_above_that_mixture_meV_per_atom": -108}, "measured": ["Measured at an unlisted temperature: a = 6.064 Å, b = 10.570 Å, c = 11.710 Å and β = 90.28° (Zhurnal Neorganicheskoi Khimii 36, 1117, 1991; COD 1535658). The relaxed volume is 3.1% larger. In the measured cell, the relaxed fractional coordinates put every atom within 0.16 Å of its measured place.", "Measured on TiCl3 (phase not stated): density 2.6 g/cm³.", "Measured on TiCl3 (phase not stated): density 2.66 g/cm³ (298 K, printed as relative density).", "Measured on TiCl3 (phase not stated): density 2.66 g/cm³ (298 K).", "Measured on TiCl3 (phase not stated): formation enthalpy -721.7 kJ/mol (298.15 K).", "Measured on TiCl3 (phase not stated): formation enthalpy -721.7 kJ/mol, or -1.87 eV/atom (298.15 K).", "Measured on TiCl3 (trigonal): formation enthalpy -1.87 eV/atom (298 K).", "Measured: volume 23.45 Å³/atom (diffraction)."], "structure": {"cell": {"a": 6.11, "b": 10.896, "c": 11.623, "beta": 90.52}, "sites": [["Ti", "4e", 0, 0.0054, 0.25], ["Ti", "4e", 0, 0.3287, 0.25], ["Cl", "8f", 0.1484, 0.1672, 0.1302], ["Cl", "8f", 0.1815, 0.156, 0.6311], ["Cl", "8f", 0.1811, 0.5099, 0.6313]], "relaxed_in": "r²SCAN+U+rVV10 (U = 1.4 eV on Ti)", "before_relaxation": {"source": "a measured one from the Crystallography Open Database", "space_group": "C2/c", "cell": {"a": 6.064, "b": 10.57, "c": 11.71, "beta": 90.28}, "sites": [["Ti", "4e", 0, 0.015, 0.25], ["Ti", "4e", 0, 0.334, 0.25], ["Cl", "8f", 0.151, 0.172, 0.1273], ["Cl", "8f", 0.175, 0.151, 0.6318], ["Cl", "8f", 0.187, 0.497, 0.637]]}}, "notes_on_the_results": {"notes": ["DFT reaches this structure both by itself and after a learned potential has taken the relaxation's first steps. No distortion of lower symmetry was looked for, except any that an order of spins or orbitals brings, so the crystal may be unstable against one.", "Through its 6 Cl, each Ti shares edges with 3 Ti.", "The strongest bonds, judged by their lengths, form layers, and the shortest contact between those is Cl–Cl at 3.63 Å.", "The TiCl₄ in the mixture lies 19 meV per atom below a measured form, which is in space group P2_1/c (COD 2201249).", "Another structure of this formula, a measured one (COD 1535654) in space group C2/m, is level with the crystal, and has nearly the same volume.", "In its magnetic order, a distortion shifts atoms by up to 0.01 Å, which is averaged out in the structure that is given.", "Occupations of the d shells' natural orbitals, out of 1 for each spin, with U = 1.4 eV on Ti: Ti1, majority 0.99, 0.29, 0.21, 0.11 × 2 and minority 0.24, 0.21, 0.09 × 2, 0.06; Ti2, majority 0.98, 0.29, 0.21, 0.11 × 2 and minority 0.24, 0.21, 0.09 × 2, 0.06.", "The electrons with a U may settle in several states, and this is the lowest that a search found in this cell."]}, "run_times": {"relaxation_and_ground_state": ["The learned potential PET-MAD, first guess at the structure, which DFT may not use (16 atoms): 11 s on 4 vCPUs (AMD EPYC).", "r²SCAN+U+rVV10 single point, 34 runs (spin-polarised): from 8 s (16 atoms, 30 k-points, light settings) to 2.8 min (64 atoms, 4 k-points, light settings) on 16 vCPUs, summing to 14 min.", "r²SCAN+U+rVV10 single point (16 atoms, 30 k-points, light settings): 15 s on 4 vCPUs (AMD EPYC).", "r²SCAN+U+rVV10 search for the lowest filling of the orbitals, 2 runs (16 atoms, 12 k-points, spin-polarised, light settings): 4.7 to 6.8 min each on 4 vCPUs (AMD EPYC).", "r²SCAN+U+rVV10 search for the lowest filling of the orbitals (64 atoms, 2 k-points, spin-polarised, light settings): 13 min on 16 vCPUs (AMD EPYC).", "r²SCAN+U+rVV10 relaxation, 15 runs (spin-polarised): from 16 s (16 atoms, 16 k-points, 6 steps) to 27 min (64 atoms, 40 k-points, 10 steps) on 16 vCPUs, summing to 57 min.", "r²SCAN+U+rVV10 single point with band energies, 2 runs (64 atoms, 40 k-points, spin-polarised): 3.7 min (bands at 29 k-points) and 4.0 min (bands at 56 k-points) on 16 vCPUs (AMD EPYC).", "Together these used 25 vCPU-hours."]}}